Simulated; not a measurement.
{"formula": "LaYFe10", "space_group": "Pmmm", "property": "magnetic ground state among collinear orders", "method": {"name": "r²SCAN", "program": "dft", "known_error": "On metals of V to Ni other than oxides and halides in our tests, it told rightly whether a magnet has a net moment or is an antiferromagnet in 82 of 96, made strong magnets' net moments 14% too large on average, and gave moments to 13 of 22 that have no magnetic order. Its competing phases and elements may have used any of our builds. Put on one zero, their energies agreed within 0.13 meV per atom in nine of ten, but about one magnetic run in fifty ended in another state."}, "notes": ["The moments are spins alone, and a site's is that within a sphere whose radius is about 0.4 of its atom's shortest bond.", "A label such as Fe1 counts that element's sites, in the structure's order.", "Moments that are too large can reverse the polarisation's sign, as they do in iron.", "r²SCAN puts the magnetic metals Cr, Fe and Co too low in energy beside many of their compounds, so one that has been made can seem unstable, most of all where that element is among its competing phases.", "In our tests r²SCAN made most magnetic metals' net moments too large, a few by over half. A weak moment can be several times too large, and even a large one may not be real."], "caution": "Some of these results are doubtful; see the notes after them.", "values": {"magnetic_order": "ferromagnetic", "kind_of_order_is_decided_in_this_method": true, "net_moment_μB_per_formula_unit": 24.62, "magnetisation_T": 1.55, "site_moments_μB": {"La": -0.37, "Y": -0.37, "Fe1": 2.73, "Fe2": 2.86, "Fe3": 2.72, "Fe4": 2.74, "Fe5": 2.81}, "spin_polarisation_at_fermi_level_percent": -62, "list_of_orders": [{"order": "parallel spins", "energy_meV_per_magnetic_atom": 0}, {"order": "spins opposed in none of the Fe1–Fe3 pairs at 2.45 Å, none of the Fe4–Fe5 pairs at 2.47 Å, all of the Fe2–Fe4 pairs at 2.50 Å and none of the Fe3–Fe3 pairs at 2.95 Å", "energy_meV_per_magnetic_atom": 90}, {"order": "spins opposed in all of the Fe1–Fe3 pairs at 2.45 Å, none of the Fe4–Fe5 pairs at 2.47 Å, none of the Fe2–Fe4 pairs at 2.50 Å and none of the Fe3–Fe3 pairs at 2.95 Å", "energy_meV_per_magnetic_atom": 107}]}, "structure": {"cell": {"a": 3.928, "b": 5.221, "c": 9.043}, "sites": [["La", "1a", 0, 0, 0], ["Y", "1g", 0, 0.5, 0.5], ["Fe", "1d", 0.5, 0, 0.5], ["Fe", "1f", 0.5, 0.5, 0], ["Fe", "2q", 0, 0, 0.3372], ["Fe", "2r", 0, 0.5, 0.171], ["Fe", "4v", 0.5, 0.2547, 0.2584]], "relaxed_in": "r²SCAN", "starting_structure": "a guess, made by putting other elements into a known structure and scaling its cell"}, "ground_state": {"method": "r²SCAN", "program": "dft", "energy_above_hull_meV_per_atom": 74}, "notes_on_the_results": {"notes": ["By their coarse meshes of k-points, the list's energies can be several meV off.", "The polarisation is averaged over about 0.1 eV, and is negative since it favours the minority spin.", "The opposed moments on La and Y are too small to count in the order's name, and over 0.5 μB they would make it ferrimagnetic.", "This is the lowest state found from 37 collinear starts. The list's distances and energies, per Fe, are from rougher runs with fewer k-points, on the structure relaxed from parallel spins. With the two compared states relaxed and with the full k-points, the best other state lies 85 meV per Fe higher. The list leaves out further states, from +109 up."]}}